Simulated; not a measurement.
{"series": "Ions by the loss of acac from Mo(acac)ₙ, in the gas", "what_changes": "the number of acac ligands, n", "about": "These values are gathered from the members' own records, and the series may have further members that aren't given here. A pair of members is compared in the methods that have both. The methods disagree on it if two put it in opposite orders, each by more than any stated margin, and it's otherwise too close to tell if one is within that margin. Signs are counted likewise. A percentage is null where the mean size is within the margin. Agreement between methods doesn't show that they're right.", "quantities": [{"quantity": "the threshold at 0 K of dissociative attachment, with the electron on what is lost, in eV", "methods_and_checks": ["A threshold is the least energy that an electron has to bring for the parts at rest, with no barrier or resonance calculated, and a negative one means that the step gives out energy. Single points in PySCF, in a triple-zeta basis with diffuse functions (quadruple zeta for CCSD(T)), on ωB97X-D3(BJ) structures, with a shared spin–orbit shift and, unless the value is vertical, zero-point energy. A member may never have been made. Each ion has the lowest form that any start reached. Other isomers weren't searched for, and may lie lower. Thresholds of attachment aren't checked against measurements."], "members": [{"member": "e⁻ + Mo(acac) → Mo + acac⁻", "note": "The methods disagree on the spin of Mo(acac): the quartet is lower in PBE0-D3(BJ) and r²SCAN-D4, by up to 0.12 eV. The relaxed Mo(acac) is taken as the sextet in every method.", "ωB97M-V": 0.42, "PBE0-D3(BJ)": 0.33, "r²SCAN-D4": 0.35, "B2GP-PLYP-D3(BJ)": 0.49, "CCSD(T)": 0.39}, {"member": "e⁻ + Mo(acac)2 → Mo(acac) + acac⁻", "note": "The methods disagree on the spin of Mo(acac): the quartet is lower in PBE0-D3(BJ) and r²SCAN-D4, by up to 0.12 eV. The relaxed Mo(acac) is taken as the sextet in every method.", "ωB97M-V": 2.77, "PBE0-D3(BJ)": 2.77, "r²SCAN-D4": 2.72, "B2GP-PLYP-D3(BJ)": 2.95}, {"member": "e⁻ + Mo(acac)3 → Mo(acac)2 + acac⁻", "ωB97M-V": 1.37, "PBE0-D3(BJ)": 1.28, "r²SCAN-D4": 1.41, "B2GP-PLYP-D3(BJ)": 1.43}], "agreement": {"margin": 0.05, "all methods": {"on_each_member's_sign": {"agree": 3, "disagree": 0}, "on_each_pair's_order": {"agree": 3, "disagree": 0}}, "PBE0-D3(BJ) against ωB97M-V": {"on_each_member's_sign": {"agree": 3, "disagree": 0}, "on_each_pair's_order": {"agree": 3, "disagree": 0}, "mean_difference": -0.06, "mean_absolute_difference_as_percent_of_the_mean_size": 3.9, "mean_absolute_difference_in_changes_between_members_as_percent_of_their_mean_size": 3.8}, "r²SCAN-D4 against ωB97M-V": {"on_each_member's_sign": {"agree": 3, "disagree": 0}, "on_each_pair's_order": {"agree": 3, "disagree": 0}, "mean_difference": -0.0267, "mean_absolute_difference_as_percent_of_the_mean_size": 3.5, "mean_absolute_difference_in_changes_between_members_as_percent_of_their_mean_size": 4.7}, "B2GP-PLYP-D3(BJ) against ωB97M-V": {"on_each_member's_sign": {"agree": 3, "disagree": 0}, "on_each_pair's_order": {"agree": 3, "disagree": 0}, "mean_difference": 0.103, "mean_absolute_difference_as_percent_of_the_mean_size": 6.8, "mean_absolute_difference_in_changes_between_members_as_percent_of_their_mean_size": 5.1}}}, {"quantity": "the threshold at 0 K of dissociative ionisation, in eV", "methods_and_checks": ["A threshold is the least energy that an electron has to bring for the parts at rest, with no barrier or resonance calculated, and a negative one means that the step gives out energy. Single points in PySCF, in a triple-zeta basis with diffuse functions (quadruple zeta for CCSD(T)), on ωB97X-D3(BJ) structures, with a shared spin–orbit shift and, unless the value is vertical, zero-point energy. A member may never have been made. Each ion has the lowest form that any start reached. Other isomers weren't searched for, and may lie lower. The check that follows covers only the members that are marked as within it. On 16 measured thresholds of dissociative ionisation (of halomethanes, three hydrides and three carbonyls), ωB97M-V is off by a mean of 0.25 eV (2.1%), which passes the limit of 3% that was set beforehand, as do its trends."], "members": [{"member": "e⁻ + Mo(acac) → Mo⁺ + acac + 2 e⁻", "note": "The methods disagree on the spin of Mo(acac): the quartet is lower in PBE0-D3(BJ) and r²SCAN-D4, by up to 0.12 eV. The relaxed Mo(acac) is taken as the sextet in every method.", "ωB97M-V": 10.05, "PBE0-D3(BJ)": 10.21, "r²SCAN-D4": 10.53, "B2GP-PLYP-D3(BJ)": 10.27, "CCSD(T)": 10.23}, {"member": "e⁻ + Mo(acac)2 → Mo(acac)⁺ + acac + 2 e⁻", "ωB97M-V": 10.79, "PBE0-D3(BJ)": 10.76, "r²SCAN-D4": 10.78, "B2GP-PLYP-D3(BJ)": 11.0}, {"member": "e⁻ + Mo(acac)3 → Mo(acac)2⁺ + acac + 2 e⁻", "ωB97M-V": 10.02, "PBE0-D3(BJ)": 9.83, "r²SCAN-D4": 9.91, "B2GP-PLYP-D3(BJ)": 10.12}], "agreement": {"margin": 0.05, "all methods": {"on_each_member's_sign": {"agree": 3, "disagree": 0}, "on_each_pair's_order": {"agree": 2, "disagree": 0, "too_close_to_tell": 1}}, "PBE0-D3(BJ) against ωB97M-V": {"on_each_member's_sign": {"agree": 3, "disagree": 0}, "on_each_pair's_order": {"agree": 2, "disagree": 0, "too_close_to_tell": 1}, "mean_difference": -0.02, "mean_absolute_difference_as_percent_of_the_mean_size": 1.2, "mean_absolute_difference_in_changes_between_members_as_percent_of_their_mean_size": 45.5}, "r²SCAN-D4 against ωB97M-V": {"on_each_member's_sign": {"agree": 3, "disagree": 0}, "on_each_pair's_order": {"agree": 2, "disagree": 0, "too_close_to_tell": 1}, "mean_difference": 0.12, "mean_absolute_difference_as_percent_of_the_mean_size": 1.9, "mean_absolute_difference_in_changes_between_members_as_percent_of_their_mean_size": 76.6}, "B2GP-PLYP-D3(BJ) against ωB97M-V": {"on_each_member's_sign": {"agree": 3, "disagree": 0}, "on_each_pair's_order": {"agree": 2, "disagree": 0, "too_close_to_tell": 1}, "mean_difference": 0.177, "mean_absolute_difference_as_percent_of_the_mean_size": 1.7, "mean_absolute_difference_in_changes_between_members_as_percent_of_their_mean_size": 15.6}}}, {"quantity": "the threshold at 0 K of dissociative attachment, with the electron on what remains, in eV", "methods_and_checks": ["A threshold is the least energy that an electron has to bring for the parts at rest, with no barrier or resonance calculated, and a negative one means that the step gives out energy. Single points in PySCF, in a triple-zeta basis with diffuse functions (quadruple zeta for CCSD(T)), on ωB97X-D3(BJ) structures, with a shared spin–orbit shift and, unless the value is vertical, zero-point energy. A member may never have been made. Each ion has the lowest form that any start reached. Other isomers weren't searched for, and may lie lower. Thresholds of attachment aren't checked against measurements."], "members": [{"member": "e⁻ + Mo(acac) → Mo⁻ + acac", "note": "The methods disagree on the spin of Mo(acac): the quartet is lower in PBE0-D3(BJ) and r²SCAN-D4, by up to 0.12 eV. The relaxed Mo(acac) is taken as the sextet in every method.", "ωB97M-V": 2.52, "PBE0-D3(BJ)": 2.67, "r²SCAN-D4": 2.73, "B2GP-PLYP-D3(BJ)": 2.73, "CCSD(T)": 2.44}, {"member": "e⁻ + Mo(acac)2 → Mo(acac)⁻ + acac", "note": "The methods disagree on the spin of Mo(acac)⁻: the septet is lower in ωB97M-V, by up to 0.02 eV. The relaxed Mo(acac)⁻ is taken as the quintet in every method. The triplet of Mo(acac)⁻ lies too close to its quintet to be sure of its spin. Its own record has more doubts.", "ωB97M-V": 4.78, "PBE0-D3(BJ)": 4.56, "r²SCAN-D4": 4.47, "B2GP-PLYP-D3(BJ)": 5.03}, {"member": "e⁻ + Mo(acac)3 → Mo(acac)2⁻ (rearranged) + acac", "note": "Mo(acac)2⁻ has 1 new Mo–C contact at a bonding distance (2.08 Å). So this value isn't comparable with an intact ion's. The methods disagree on the spin of Mo(acac)2⁻: the doublet is lower in PBE0-D3(BJ) and r²SCAN-D4, by up to 0.15 eV. The relaxed Mo(acac)2⁻ is taken as the quartet in every method. ", "ωB97M-V": 3.55, "PBE0-D3(BJ)": 3.4, "r²SCAN-D4": 3.4, "B2GP-PLYP-D3(BJ)": 3.64}], "agreement": {"margin": 0.05, "all methods": {"on_each_member's_sign": {"agree": 3, "disagree": 0}, "on_each_pair's_order": {"agree": 3, "disagree": 0}}, "PBE0-D3(BJ) against ωB97M-V": {"on_each_member's_sign": {"agree": 3, "disagree": 0}, "on_each_pair's_order": {"agree": 3, "disagree": 0}, "mean_difference": -0.0733, "mean_absolute_difference_as_percent_of_the_mean_size": 4.8, "mean_absolute_difference_in_changes_between_members_as_percent_of_their_mean_size": 16.4}, "r²SCAN-D4 against ωB97M-V": {"on_each_member's_sign": {"agree": 3, "disagree": 0}, "on_each_pair's_order": {"agree": 3, "disagree": 0}, "mean_difference": -0.0833, "mean_absolute_difference_as_percent_of_the_mean_size": 6.2, "mean_absolute_difference_in_changes_between_members_as_percent_of_their_mean_size": 23.0}, "B2GP-PLYP-D3(BJ) against ωB97M-V": {"on_each_member's_sign": {"agree": 3, "disagree": 0}, "on_each_pair's_order": {"agree": 3, "disagree": 0}, "mean_difference": 0.183, "mean_absolute_difference_as_percent_of_the_mean_size": 5.1, "mean_absolute_difference_in_changes_between_members_as_percent_of_their_mean_size": 7.1}}}]}